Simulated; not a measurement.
{"formula": "Sc2MgPt4In", "space_group": "P4/mmm", "property": "Bader charges", "method": {"name": "r²SCAN, with Bader's analysis of the density", "program": "our DFT code", "known_error": "In our tests on over 100 crystals, our DFT code's and VASP's mean charges of an element differed by 0.01 e in the median, and by about 0.3 e at most, in perchlorates, where our DFT code's match a calculation with all the electrons."}, "notes": ["A Bader charge is not an oxidation state: in a salt it's usually smaller, and in an alloy it also counts how the atoms share the space.", "Our own script averages the atoms' charges, and gives any maximum of the density on a bond between two like atoms of a non-metal or metalloid to those atoms.", "Electrons between the atoms, as in an electride, count as an atom's unless the density has a maximum there.", "The values leave out spin–orbit coupling."], "values": {"mean_charges_e": {"Sc": 1.7, "Mg": 1.62, "Pt": -1.43, "In": 0.72}, "mean_basin_volumes_Å3": {"Sc": 9.8, "Mg": 5.3, "Pt": 24.1, "In": 15.3}}, "structure": {"cell": {"a": 4.667, "c": 6.281}, "sites": [["Sc", "1a", 0, 0, 0], ["Sc", "1d", 0.5, 0.5, 0.5], ["Mg", "1b", 0, 0, 0.5], ["Pt", "4i", 0, 0.5, 0.2565], ["In", "1c", 0.5, 0.5, 0]], "relaxed_in": "r²SCAN", "starting_structure": "a calculated one from the Open Quantum Materials Database"}, "ground_state": {"method": "r²SCAN", "program": "our DFT code", "energy_above_hull_meV_per_atom": 13, "magnetic_order": "none"}, "run_times": {"this_property": ["Our DFT code, r²SCAN single point with Bader charges (8 atoms, 640 k-points): 14 s on 4 vCPUs (AMD EPYC)."]}}